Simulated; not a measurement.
{"film": "amorphous ZrO₂", "guest": "Ag", "charge": "+1", "method": "Plane-wave PAW DFT in our DFT code, at Γ, in fixed periodic cells with one added atom of the guest. Many starts were proposed by a learned potential, and r²SCAN found every structure here, with a cutoff of 330 eV, coarse grids and a held total spin. Energies are single points at those structures, with a free spin and the program's search for lower electronic states, in r²SCAN, r²SCAN+rVV10 and PBEsol at 570 eV, and in HSE06 and DD-PBE0 at 510 eV. (The cutoffs are smooth, and the program's warnings quote their upper ends, 10% higher.) Another method may prefer another site, spin or path than r²SCAN's. DD-PBE0 is PBE0 with 1/ε∞ of exact exchange, here 0.22. A full shell with a wide gap was tested for a magnetic state only in r²SCAN. There is no spin–orbit coupling, and no thermal or zero-point term. A cell's highest filled and lowest empty Kohn–Sham levels are given where they lie at the guest, shifted for its images, which can put them outside the gap.", "cells": "The film is modelled by 6 periodic cells, with no surface, which were chosen from 12 for a low energy and a wide gap. First the learned potential PET-MAD-S 1.6 quenched them from the melt at a median rate of about 70 K/ps, with springs to keep hot anions from pairing. r²SCAN, in an earlier build of our DFT code, then aged each by keeping whichever of over 100 local disturbances lowered it, and r²SCAN+rVV10 relaxed it to zero stress. This record uses 3 of them.", "check_against_measurements": "This film and charge haven't been checked. In the method's main check, which it missed, singly charged ions' barriers in SiO₂ and As₂Se₃ were about a quarter too low. Six looser comparisons were from 56% too low to 31% too high, and four disputed or doubtful measurements were missed by factors of 2 to 9.", "known_errors": "Cells' barriers scatter by a median 21% of their mean. A missed chain leaves a barrier too high, and a missed site too low. Searched twice as hard from another seed, 11 barriers under 2.8 eV moved by a mean of 7% (37% at worst). Higher ones are usually too high: 11 moved by a mean of 12% (39% at worst), mostly downwards. The RPA, at r²SCAN's structures, differed from 113 full shells' barriers by a mean of 4%, and VASP's r²SCAN from 14 barriers by 1%. In cells four times as large, 9 barriers at charge +1 moved by a mean of 1.4%, and 3 other saddles weren't found again. Real films have rarer and deeper traps, and other defects, than a few small cells do.", "film_alone": {"atoms_in_a_cell": {"O": 72, "Zr": 36}, "density_g_per_cm3": 5.51, "r²SCAN_permittivity_at_Γ_as_a_median_of_three_cells": {"static": 21.48, "optical": 4.61}, "gap_at_Γ_eV": {"r²SCAN": 4.1, "r²SCAN+rVV10": 4.09, "PBEsol": 3.59, "HSE06": 5.17, "DD-PBE0": 5.66}}, "definitions": "A cell's barrier is the highest top on the lowest chain of hops found that takes the guest from its lowest site to a site at least 10 Å away, and counts from the lowest site. The search, in r²SCAN, pulled the guest from the low sites in many directions, ran elastic bands between some of them, converged the saddles that mattered, and relaxed to both sides of each. The other methods were run only at the first site and r²SCAN's one or two highest tops, so they can miss their own highest. It's that atom's own barrier, with no field and no other defect. The charge is the whole cell's, and the barrier has no correction for its images. The film's strain energy is that of its atoms as they stand, with the guest taken away, over the untouched film. Its lasting change compares the last site with the first, each emptied and relaxed. Two of the film's atoms count as bonded up to 0.33 Å over their covalent radii's sum, unless both are Si, Ge, B or P and they share two or more N, O or C neighbours. A bond is listed as broken or made only if their distance also changes by over 0.5 Å, and a metal's contacts with metals, Si or Ge aren't listed.", "this_charge's_mean_energy_over_the_stablest_at_mid-gap_eV": {"r²SCAN": 0.0, "HSE06": 0.0}, "mean_barrier_eV": {"r²SCAN": 3.0, "r²SCAN+rVV10": 3.0, "PBEsol": 2.65, "HSE06": 3.0, "DD-PBE0": 3.0}, "methods_spread_percent_of_r²SCAN's": 12, "methods_agree_on_the_cells'_order": true, "rates": {"about": "log₁₀ of the rate a second of such a move, from each method's mean barrier, with an assumed prefactor of 10¹³ a second, no field, and the film and the charge unchanged. An error of 0.2 eV is 1.5 powers of ten at 400 °C.", "100 °C": {"r²SCAN": -27.5, "r²SCAN+rVV10": -27.5, "PBEsol": -22.8, "HSE06": -27.5, "DD-PBE0": -27.5, "r²SCAN's_slowest_and_fastest_cells": [-31.2, -22.5]}, "400 °C": {"r²SCAN": -9.5, "r²SCAN+rVV10": -9.5, "PBEsol": -6.8, "HSE06": -9.5, "DD-PBE0": -9.5, "r²SCAN's_slowest_and_fastest_cells": [-11.5, -6.7]}}, "by_cell": {"cell 1": {"search": "5 paths that a learned potential proposed, 184 pulls and 27 bands met 61 sites and 38 converged saddles, in 8,600 force calls, of which the last 4,847 gained little or nothing.", "barrier_eV": {"r²SCAN+rVV10": 3.28, "PBEsol": 2.91, "HSE06": 3.24, "DD-PBE0": 3.25, "RPA on r²SCAN's orbitals, at Γ only, with a screening cutoff of 400 eV": 3.31}, "r²SCAN": {"lowest_site": {"film's_bonds_changed": "none", "neighbours_Å": "O 2.24, O 2.26, O 2.38, O 2.44, O 2.47, O 2.60", "guest's_Bader_charge_e": 0.62, "cell's_moment_μB": 0, "highest_filled_level": {"over_the_film's_valence_edge_eV": 0.7, "share_on_the_guest": 0.48}, "film's_strain_energy_eV": 0.43, "atoms_within_3.6_Å_of_the_guest_xyz": "O -0.97 1.75 -1.00; O 1.41 -1.50 0.93; O -1.61 -1.75 -0.10; O -1.73 0.57 1.62; O -0.33 -0.36 -2.42; O 2.03 1.03 1.26; Zr 2.89 -0.42 -0.05; O 2.23 1.36 -1.35; Zr -0.05 -3.26 0.23; Zr -2.09 2.44 0.61; Zr 0.74 2.97 -1.25; Zr -2.33 0.40 -2.35; Zr -2.49 -1.38 1.82; Zr 1.87 -0.44 2.80; O 0.63 -2.89 -1.71; O 2.62 -1.10 -1.94; Zr 1.58 0.36 -3.13"}, "highest_top": {"distance_from_the_lowest_site_Å": 3.4, "film's_bonds_changed_since_then": "none", "neighbours_Å": "O 2.03, O 2.08, O 2.33, O 2.42, Zr 2.66, O 2.68, Zr 2.71", "guest's_Bader_charge_e": 0.58, "cell's_moment_μB": 0, "highest_filled_level": {"over_the_film's_valence_edge_eV": 0.21, "share_on_the_guest": 0.39}, "film's_strain_energy_eV": 1.8, "atoms_within_3.6_Å_of_the_guest_xyz": "O 1.71 -0.94 0.55; O -1.87 0.56 0.72; O -1.13 -1.80 -0.94; O 0.85 2.17 0.64; Zr 2.43 1.07 -0.24; O 1.64 -0.05 -2.13; Zr -2.33 -0.02 -1.39; O -1.41 1.90 -1.39; Zr 0.37 -2.76 0.49; Zr -1.18 2.58 0.58; O 0.10 -1.97 2.59; O 1.35 -2.69 -1.35; Zr 0.26 -1.83 -2.85; O -1.32 -0.34 -3.24"}, "hops": [{"neighbours_at_the_top_Å": "O 2.03, O 2.08, O 2.33, O 2.42, Zr 2.66, O 2.68, Zr 2.71", "next_site_eV": 0.69, "neighbours_there_Å": "O 2.24, O 2.28, O 2.44, O 2.52, O 2.58, O 2.59, Zr 2.84", "guest_moves_Å": 5.4, "film's_largest_move_Å": 0.2}, {"top_eV": 2.98, "neighbours_at_the_top_Å": "O 2.18, O 2.25, O 2.32, O 2.34, O 2.67", "next_site_eV": 2.07, "neighbours_there_Å": "O 2.26, O 2.28, O 2.31, O 2.32, O 2.46, O 2.68", "guest_moves_Å": 4.4, "film's_largest_move_Å": 2.1, "lesser_sites_passed": 3}, {"top_eV": 2.7, "neighbours_at_the_top_Å": "O 2.13, O 2.21, O 2.26, O 2.41", "next_site_eV": 0.52, "neighbours_there_Å": "O 2.25, O 2.32, O 2.32, O 2.37, O 2.39", "guest_moves_Å": 1.5, "film's_largest_move_Å": 2.2, "lesser_sites_passed": 3}, {"top_eV": 2.28, "neighbours_at_the_top_Å": "O 2.00, O 2.14, O 2.33, O 2.40, Zr 2.72", "next_site_eV": 0.55, "neighbours_there_Å": "O 2.14, O 2.36, O 2.38, O 2.50, O 2.61, O 2.62", "guest_moves_Å": 3.7, "film's_largest_move_Å": 1.5, "lesser_sites_passed": 2}, {"top_eV": 1.59, "neighbours_at_the_top_Å": "O 2.12, O 2.31, O 2.33, O 2.57, O 2.62, O 2.68", "next_site_eV": 0.44, "neighbours_there_Å": "O 2.14, O 2.33, O 2.34, O 2.48, O 2.58, O 2.63", "guest_moves_Å": 0.2, "film's_largest_move_Å": 2.0, "lesser_sites_passed": 1}, {"top_eV": 2.83, "neighbours_at_the_top_Å": "O 2.01, O 2.05, O 2.67, Zr 2.87", "next_site_eV": 1.48, "neighbours_there_Å": "O 2.18, O 2.23, O 2.42, O 2.51, O 2.55, O 2.69", "guest_moves_Å": 4.2, "film's_largest_move_Å": 0.9, "lesser_sites_passed": 1}], "film's_bonds_changed_at_the_end": "none", "lasting_change_in_the_film_eV": 0.0}}, "cell 2": {"search": "21 paths that a learned potential proposed, 285 pulls and 14 bands met 79 sites and 58 converged saddles, in 9,991 force calls, of which the last 4,854 gained little or nothing.", "barrier_eV": {"r²SCAN": 3.1, "r²SCAN+rVV10": 3.11, "PBEsol": 2.64, "HSE06": 3.05, "DD-PBE0": 3.07}, "r²SCAN": {"lowest_site": {"film's_bonds_changed": "none", "neighbours_Å": "O 2.23, O 2.34, O 2.34, O 2.57", "guest's_Bader_charge_e": 0.63, "cell's_moment_μB": 0, "highest_filled_level": {"over_the_film's_valence_edge_eV": 0.32, "share_on_the_guest": 0.49}, "film's_strain_energy_eV": 0.34, "atoms_within_3.6_Å_of_the_guest_xyz": "O -1.45 -1.26 -1.13; O 0.70 -0.55 2.16; O -0.68 2.12 0.73; O 2.54 -0.32 -0.21; O 0.87 -0.46 -2.62; O 1.36 2.12 -1.42; Zr 2.65 -0.19 1.86; O -3.11 -0.10 0.98; Zr -1.23 -0.66 -2.99; Zr -2.28 1.65 1.84; Zr -2.61 -2.23 0.29; Zr 0.10 -2.46 2.40; O 1.13 -2.89 -1.55; Zr 0.03 3.45 -0.65; O -0.76 -3.38 0.74; O 2.68 1.96 1.27; Zr 2.60 -1.47 -1.94"}, "highest_top": {"distance_from_the_lowest_site_Å": 7.4, "film's_bonds_changed_since_then": {"broken": {"Zr–O": 1}, "made": {"Zr–O": 3}}, "neighbours_Å": "O 2.18, O 2.19, O 2.21, O 2.28, O 2.35, Zr 2.64", "guest's_Bader_charge_e": 0.64, "cell's_moment_μB": 0, "highest_filled_level": {"over_the_film's_valence_edge_eV": 0.78, "share_on_the_guest": 0.5}, "film's_strain_energy_eV": 2.43, "atoms_within_3.6_Å_of_the_guest_xyz": "O -0.60 1.80 -1.07; O 0.59 -2.11 -0.08; O -0.64 -0.64 2.01; O 1.93 0.99 0.71; O -1.55 -1.13 -1.35; Zr 0.46 2.53 0.59; Zr -1.41 -2.36 1.18; Zr 0.10 -2.43 -2.08; O 1.95 -1.11 -2.42; Zr -1.85 0.22 -2.82; O -1.37 2.78 1.59; O 2.33 -1.24 2.29"}, "hops": [{"top_eV": 2.98, "neighbours_at_the_top_Å": "O 2.18, O 2.19, O 2.21, O 2.30, Zr 2.67", "next_site_eV": 2.01, "neighbours_there_Å": "O 2.15, O 2.18, O 2.19, O 2.42, Zr 2.83", "guest_moves_Å": 6.6, "film's_largest_move_Å": 0.3, "lesser_sites_passed": 1}, {"top_eV": 3.1, "neighbours_at_the_top_Å": "O 2.18, O 2.19, O 2.21, O 2.28, O 2.35, Zr 2.64", "next_site_eV": 1.93, "neighbours_there_Å": "O 2.15, O 2.33, O 2.41, O 2.54, O 2.66, O 2.66, Zr 2.81", "guest_moves_Å": 3.9, "film's_largest_move_Å": 0.6, "lesser_sites_passed": 2}, {"top_eV": 2.18, "neighbours_at_the_top_Å": "O 2.11, O 2.33, O 2.49, O 2.52, O 2.69, Zr 2.69", "next_site_eV": 1.15, "neighbours_there_Å": "O 2.22, O 2.41, O 2.45, O 2.46, O 2.59, O 2.63, Zr 2.94, Zr 2.98", "guest_moves_Å": 2.7, "film's_largest_move_Å": 0.5}], "film's_bonds_changed_at_the_end": "none", "lasting_change_in_the_film_eV": 0.0}}, "cell 3": {"search": "8 paths that a learned potential proposed, 259 pulls and 14 bands met 63 sites and 39 converged saddles, in 9,921 force calls, of which the last 4,037 gained little or nothing.", "barrier_eV": {"r²SCAN": 2.63, "r²SCAN+rVV10": 2.61, "PBEsol": 2.39, "HSE06": 2.7, "DD-PBE0": 2.69}, "r²SCAN": {"lowest_site": {"film's_bonds_changed": "none", "neighbours_Å": "O 2.27, O 2.27, O 2.37, O 2.50", "guest's_Bader_charge_e": 0.62, "cell's_moment_μB": 0, "highest_filled_level": {"over_the_film's_valence_edge_eV": 0.16, "share_on_the_guest": 0.43}, "film's_strain_energy_eV": 0.38, "atoms_within_3.6_Å_of_the_guest_xyz": "O -0.73 0.91 1.95; O -0.63 -0.62 -2.10; O -0.47 -2.31 0.20; O 2.25 0.68 0.85; O -1.85 2.14 -0.18; O 0.88 2.80 -0.26; O 2.37 -1.59 -0.73; Zr -2.04 -1.91 -1.30; Zr 0.96 2.14 2.00; Zr 2.54 1.66 -1.04; Zr -0.73 2.95 -1.67; Zr 1.25 -3.26 -0.37; O 0.87 1.95 -2.80; O -3.38 -0.26 -1.04"}, "highest_top": {"distance_from_the_lowest_site_Å": 4.6, "film's_bonds_changed_since_then": {"broken": {"Zr–O": 4}, "made": {"Zr–O": 4}}, "neighbours_Å": "O 2.28, O 2.33, O 2.40, O 2.56, O 2.61", "guest's_Bader_charge_e": 0.59, "cell's_moment_μB": 0, "highest_filled_level": {"over_the_film's_valence_edge_eV": 0.27, "share_on_the_guest": 0.31}, "film's_strain_energy_eV": 2.62, "atoms_within_3.6_Å_of_the_guest_xyz": "O 0.51 2.07 0.81; O -0.19 -0.88 -2.15; O -1.66 1.11 -1.34; O 1.95 -1.00 1.32; O 2.04 0.90 -1.36; O -0.55 -0.57 2.60; Zr -1.12 -2.32 -1.15; O -0.68 -2.62 0.84; Zr -0.87 1.54 2.30; Zr 3.07 -0.33 -0.16; O -3.00 -1.24 -0.24; O 2.44 -1.59 -1.57; Zr 0.77 -2.27 2.38; Zr 1.02 2.67 -1.80; O -2.53 2.03 1.13; Zr -3.38 0.90 -0.34; O 0.35 1.36 -3.30"}, "hops": [{"top_eV": 2.11, "neighbours_at_the_top_Å": "O 2.07, O 2.18, O 2.34, O 2.41, Zr 2.65", "next_site_eV": 0.9, "neighbours_there_Å": "O 2.33, O 2.35, O 2.43, O 2.46, O 2.58, O 2.58", "guest_moves_Å": 4.5, "film's_largest_move_Å": 0.2}, {"top_eV": 2.63, "neighbours_at_the_top_Å": "O 2.28, O 2.33, O 2.40, O 2.56, O 2.61", "next_site_eV": 0.72, "neighbours_there_Å": "O 2.30, O 2.35, O 2.40, O 2.45, O 2.68", "guest_moves_Å": 3.6, "film's_largest_move_Å": 1.7, "lesser_sites_passed": 2}, {"top_eV": 1.5, "neighbours_at_the_top_Å": "O 2.30, O 2.34, O 2.36, O 2.53, O 2.66", "next_site_eV": 1.35, "neighbours_there_Å": "O 2.28, O 2.38, O 2.44, O 2.49, O 2.51", "guest_moves_Å": 0.4, "film's_largest_move_Å": 1.0, "lesser_sites_passed": 1}, {"top_eV": 2.53, "neighbours_at_the_top_Å": "O 2.30, O 2.37, O 2.39, O 2.43, O 2.66", "next_site_eV": 0.97, "neighbours_there_Å": "O 2.24, O 2.30, O 2.33, O 2.46, O 2.55", "guest_moves_Å": 1.5, "film's_largest_move_Å": 1.7}, {"top_eV": 2.07, "neighbours_at_the_top_Å": "O 2.27, O 2.29, O 2.38, O 2.43, O 2.52, Zr 2.88", "next_site_eV": 0.96, "neighbours_there_Å": "O 2.28, O 2.31, O 2.37, O 2.48, O 2.52, O 2.55, Zr 2.83", "guest_moves_Å": 0.5, "film's_largest_move_Å": 1.7}, {"top_eV": 2.31, "top_is": "the highest point of a pull or a band, as no saddle converged", "neighbours_at_the_top_Å": "O 2.06, O 2.14, O 2.32, O 2.37, O 2.41", "next_site_eV": 0.77, "neighbours_there_Å": "O 2.23, O 2.30, O 2.35, O 2.38, O 2.47, Zr 2.69", "guest_moves_Å": 4.0, "film's_largest_move_Å": 0.7, "lesser_sites_passed": 2}], "film's_bonds_changed_at_the_end": {"broken": {"Zr–O": 7}, "made": {"Zr–O": 6}}, "lasting_change_in_the_film_eV": 0.4}}}, "run_times": ["further relaxations at one charge, in r²SCAN at the searches' cutoff, in our DFT code, 3 runs (109 atoms): 51 to 56 s each on one H100.", "a stretch of the search for hops, in r²SCAN at the searches' cutoff, in our DFT code, 6 runs (109 atoms): 308 to 718 s each on one H100.", "searches for saddles and their ends with a learned potential, and not DFT, 6 runs (109 atoms): 374 to 532 s each on one shared H100.", "saddles from proposed paths, in r²SCAN at the searches' cutoff, in our DFT code, 3 runs (109 atoms): 80 to 219 s each on one H100.", "bands that could complete a lower chain, in r²SCAN at the searches' cutoff, in our DFT code, 2 runs (109 atoms): 40 to 51 s each on one H100.", "single points in r²SCAN, with the search for lower states, in our DFT code, 9 runs (108 to 109 atoms): 150 to 779 s each on 8 vCPUs (AMD EPYC 9755, AMD EPYC 9845).", "single points in r²SCAN, then r²SCAN+rVV10, then PBEsol, with the search for lower states, in our DFT code, 8 runs (109 atoms): 128 to 186 s each on 8 vCPUs (AMD EPYC 9755).", "single points in HSE06, then DD-PBE0, with the search for lower states, in our DFT code, 8 runs (109 atoms): 16 to 39 s each on one H100.", "relaxations of the film with the guest taken out, in r²SCAN at the searches' cutoff, in our DFT code, 3 runs (108 atoms): 144 to 198 s each on 4 vCPUs (AMD EPYC 9755).", "single point with r²SCAN, then the RPA, in our DFT code, 2 runs (109 atoms): 39 to 41 s each on one H100."]}